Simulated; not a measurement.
{"formula": "Na2Te", "space_group": "Fm-3m", "property": "surface energy and band edges", "of": {"face": "(3 3 1)", "termination": "Na, with Te at 0.41 Å beneath it as cut"}, "method": {"name": "r²SCAN+rVV10 on a slab, with HSE06 for the band edges that are marked so", "program": "dft", "known_error": "In our tests on ten faces, ionisation energies were on average 0.4 eV off in HSE06 and 0.8 in r²SCAN, and up to 1.1 and 1.7 too low (MgO), and seven faces' affinities 0.3 and 0.4 eV off on average, and up to 0.9 and 1.2; the surface energy is untested."}, "notes": ["The band edges are the crystal's own, and leave out the face's states in the gap.", "The cut breaks 10.5 Na–Te (3.13 Å) bonds per nm², for the two new faces together.", "The slab is bare and stoichiometric. A learned potential (PET-OMat) chose its cut and starting positions, from which r²SCAN+rVV10 relaxed it, with its middle held. A reconstruction may have been missed.", "The remaining notes are on the crystal's structure and ground state.", "The gap in r²SCAN+rVV10 is typically 20 to 30% too narrow, by our tests.", "With spin–orbit coupling a gap in r²SCAN+rVV10 is usually too narrow, so it needn't be nearer the real one than the gap without."], "caution": "The crystal's structure or ground state is in some doubt; see the notes after the results.", "values": {"surface_energy_J_per_m2": 0.35, "ionisation_energy_eV": 4.8, "electron_affinity_eV": 2.16, "ionisation_energy_hse06_eV": 5.04, "electron_affinity_hse06_eV": 2.11, "gap_at_face_eV": 2.5, "filled_surface_states_above_valence_top_eV": 0.14, "tensile_surface_stress_averaged_over_directions_N_per_m": 0.1, "outer_atoms_move_out_from_slab_middle_A": {"Na": -0.07}}, "structure": {"cell": {"a": 7.24}, "sites": [["Na", "8c", 0.25, 0.25, 0.25], ["Te", "4a", 0, 0, 0]], "relaxed_in": "r²SCAN+rVV10", "starting_structure": "a measured one from the Crystallography Open Database", "slab": {"atoms": 39, "thickness_A": 21.6, "surface_cell": {"a": 5.12, "b": 11.45, "gamma": 77.1}}}, "ground_state": {"method": "r²SCAN+rVV10", "program": "dft", "energy_above_hull_meV_per_atom": 0, "magnetic_order": "none"}, "notes_on_the_results": {"notes": ["The values leave out spin–orbit coupling, which takes the crystal's gap from 2.64 to 2.40 eV, and can move both band edges.", "The remaining notes are on the crystal's structure and ground state.", "Learned potentials relaxed some other structures of this formula and put them higher, and DFT didn't calculate them, so one may still be lower."]}, "run_times": {"this_property": ["The learned potential PET-OMat, first guess at the structure, which DFT may not use (3 atoms): 8 s on 4 vCPUs (AMD EPYC).", "The learned potential PET-OMat, screening and relaxations of candidate slabs, 3 runs (at most 128 atoms): from 24 s (1 face) to 2.1 min (8 faces) on 16 vCPUs, summing to 2.9 min.", "r²SCAN+rVV10 relaxation in a fixed cell (12 atoms, 16 k-points, cell with vacuum, 4 steps): 9 s on 4 vCPUs (Intel Xeon).", "r²SCAN+rVV10 relaxation in a fixed cell, 7 runs (cell with vacuum): from 9 s (18 atoms, 12 k-points, 4 steps) to 54 s (39 atoms, 8 k-points, 4 steps) on 16 vCPUs, summing to 3.1 min.", "r²SCAN+rVV10 single point, 11 runs: from 5 s (3 atoms, 96 k-points) to 41 s (36 atoms, 3 k-points, cell with vacuum) on 4 vCPUs (Intel Xeon), summing to 2.7 min.", "r²SCAN+rVV10 single point, 5 runs (cell with vacuum): from 11 s (27 atoms, 8 k-points) to 52 s (48 atoms, 8 k-points) on 16 vCPUs, summing to 2.2 min.", "r²SCAN+rVV10 single point with band energies, 4 runs (cell with vacuum): from 17 s (18 atoms, 16 k-points, bands at 12 k-points) to 2.1 min (48 atoms, 8 k-points, bands at 18 k-points) on 16 vCPUs (Intel Xeon), summing to 4.3 min.", "r²SCAN+rVV10 single point with band energies, 2 runs (3 atoms, bands at 1 k-point): 3 s (4×4×4 k-mesh) and 4 s (5×5×5 k-mesh) on 4 vCPUs (Intel Xeon).", "HSE06 single point with band energies (3 atoms, 5×5×5 k-mesh, bands at 1 k-point): 7 s on 16 vCPUs (Intel Xeon).", "HSE06 single point, 4 runs (cell with vacuum): from 19 s (12 atoms, 9 k-points) to 48 s (27 atoms, 9 k-points) on 16 vCPUs, summing to 2.4 min.", "Together these used 4.2 vCPU-hours.", "These runs were for 4 cuts of its faces together."]}}